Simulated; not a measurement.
{"formula": "Na2Li2RhO4", "space_group": "C2/m", "property": "effective masses", "method": {"name": "r²SCAN without spin–orbit coupling or phonons, as the bare bands' conductivity masses, averaged over each edge's carriers at 300 K", "program": "The DFT code and BoltzTraP2 26.3.1", "known_error": "Our tests don't cover masses that fail their checks, or that are from a gap under 0.1 eV."}, "notes": ["Carrier masses, by BoltzTraP2 on the DFT code's bands in r²SCAN without spin–orbit coupling, whose gap is 0.08 eV. They are averaged over the carriers in all of a band edge's valleys at 300 K, with one relaxation time, and over magnetic domains. Below, k is in the reciprocal axes of the conventional cell. The figures in these notes are only a guide, and aren't given as values.", "The remaining notes are on the crystal's structure and ground state.", "r²SCAN can choose the wrong magnetic order, or give one to a crystal that really has none."], "caution": "Some of these results are doubtful; see the notes after them.", "values": {"electron_mass_mₑ": null, "hole_mass_mₑ": null}, "structure": {"cell": {"a": 10.563, "b": 3.138, "c": 7.632, "beta": 128.52}, "sites": [["Na", "4i", 0.1702, 0, 0.7865], ["Li", "4i", 0.3428, 0, 0.6274], ["Rh", "2a", 0, 0, 0], ["O", "4i", 0.2194, 0, 0.3047], ["O", "4i", 0.438, 0, 0.1056]], "relaxed_in": "r²SCAN", "starting_structure": "a calculated one from the Alexandria database"}, "ground_state": {"method": "r²SCAN", "program": "dft", "energy_above_hull_meV_per_atom": 23, "magnetic_order": "ferromagnetic", "kind_of_order_is_decided_in_this_method": false}, "notes_on_the_results": {"notes": ["Electrons, whose edge lies at a point near k = (1.03, 0.28, −0.27): 1.72 mₑ along b, 2.47 at 11° from the normal to the ab plane and 15.3 at 11° from a, with a harmonic mean of 2.86. Their density-of-states mass, that of one band with both spins which would hold as many carriers as all their valleys do, is 3.30 mₑ. At the edge's own wavevector, the next band of its spin lies 2.03 eV higher. Among the states within 0.1 eV of the edge, that vertical distance falls to about 1.90 eV. The other spin's edge lies about 1.63 eV higher.", "Holes, whose edge lies at the zone-boundary point k = (0, 0, 0.5): 3.00 mₑ along b, 3.14 at 8° from the normal to the ab plane and 35.3 at 8° from a, with a harmonic mean of 4.41. Their density-of-states mass, that of one band with both spins which would hold as many carriers as all their valleys do, is 4.20 mₑ. At the edge's own wavevector, the next band of its spin lies 1.12 eV lower. Among the states within 0.1 eV of the edge, that vertical distance falls to about 0.60 eV. The other spin's edge lies about 0.31 eV lower.", "With a gap under 0.1 eV the masses are unsure, since a slight error in the levels could close it, or change a light mass greatly.", "The remaining notes are on the crystal's structure and ground state.", "The magnetic order is undecided, since the lowest states are too close to rank with confidence.", "A distortion to a lower symmetry strains the crystal by up to 0.5% and shifts atoms by up to 0.02 Å, which is averaged out in the structure that is given.", "Without a U, the gap in r²SCAN of a compound with moments on an open d shell can be several times too narrow.", "The ground state leaves out spin–orbit coupling, which is strong on Rh, and can change or remove the moments, and with them the order and any gap."]}, "run_times": {"this_property": ["r²SCAN single point with band energies, 6 runs (9 atoms, 1,024 k-points, spin-polarised): from 21 s (bands at 2 k-points) to 50 s (bands at 320 k-points) on 16 vCPUs, summing to 3.4 min.", "BoltzTraP2, band interpolation and Boltzmann transport (9 atoms, 3 bands, 720 irreducible k-points): 37 s on 4 vCPUs (AMD EPYC).", "Together these used 57 vCPU-minutes."]}}